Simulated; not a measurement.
{"formula": "LaNiPdGa", "space_group": "P-3m1", "property": "relaxed structure and formation energy", "method": {"name": "r²SCAN", "program": "dft", "known_error": "On alloys and other crystals with few anions or none in our tests, it missed measured formation enthalpies by 0.05 eV per atom and volumes by 1.5% on average. Its competing phases and elements may have used any of our builds. Put on one zero, their energies agreed within 0.13 meV per atom in nine of ten, but about one magnetic run in fifty ended in another state."}, "notes": ["A learned potential took the relaxation's first steps, and DFT finished it. No distortion of lower symmetry was looked for, except any that an order of spins or orbitals brings, so the crystal may be unstable against one.", "The hull is built from a list of measured and predicted phases of these elements, in the same method. Most of those were relaxed by a learned potential and then loosely by DFT, which in a few left the potential's cell as it was.", "In our tests the cohesive energies of 22 transition metals missed by 0.4 eV per atom on average, and a compound carries its elements' errors in proportion.", "The states at the Fermi level are averaged over about 0.1 eV.", "A label such as Ga1 counts that element's sites, in the structure's order.", "Our list of phases has no other structure of this formula, so none was compared."], "values": {"formation_energy_eV_per_atom": -0.668, "energy_above_hull_meV_per_atom": 43, "cohesive_energy_eV_per_atom": 4.55, "band_gap_eV": 0.0, "states_at_fermi_level_per_eV_per_atom": 0.56, "unenhanced_sommerfeld_coefficient_mJ_per_K2_per_mol_of_atoms": 1.32, "density_g_per_cm3": 7.96, "volume_Å3_per_atom": 19.5, "magnetic_order": "none", "dimensions_of_bonding": 3, "is_polar": false, "nearest_neighbours_Å": {"Ni–Ga": 2.52, "Pd–Ga": 2.57, "La–Ni": 2.72}, "neighbours": {"La": "4 Ni (1 at 2.72 and 3 at 3.14 Å), 4 Pd (3 at 3.12 and 1 at 3.21 Å) and 3 Ga at 3.40 Å", "Ni": "3 Ga at 2.52 Å, 3 Ni at 2.61 Å and 4 La (1 at 2.72 and 3 at 3.14 Å)", "Pd": "3 Ga at 2.57 Å, 3 Pd at 2.81 Å and 4 La (3 at 3.12 and 1 at 3.21 Å)", "Ga1": "6 Ni at 2.52 Å and 6 La at 3.40 Å [distorted icosahedron]", "Ga2": "6 Pd at 2.57 Å"}, "shortest_distances_of_other_pairs_Å": {"Ni–Pd": 3.81}, "lowest_mixture_of_other_formulas": [{"formula": "LaNi4Ga", "space_group": "Cmmm", "share_of_atoms": 0.375, "formation_energy_eV_per_atom": -0.408, "structure_is_by_analogy": true}, {"formula": "LaPdGa", "space_group": "Pnma", "share_of_atoms": 0.375, "formation_energy_eV_per_atom": -0.89, "structure_is_by_analogy": true}, {"formula": "LaPd2Ga", "space_group": "Pnma", "share_of_atoms": 0.25, "formation_energy_eV_per_atom": -0.898, "structure_is_from": "the Materials Project"}], "energy_above_that_mixture_meV_per_atom": 43}, "structure": {"cell": {"a": 4.302, "c": 9.733}, "sites": [["La", "2d", "1/3", "2/3", 0.2385], ["Ni", "2d", "1/3", "2/3", 0.9595], ["Pd", "2d", "1/3", "2/3", 0.5679], ["Ga", "1a", 0, 0, 0], ["Ga", "1b", 0, 0, 0.5]], "relaxed_in": "r²SCAN", "before_relaxation": {"source": "a calculated one from the Open Quantum Materials Database", "space_group": "P-3m1", "cell": {"a": 4.342, "c": 9.688}, "sites": [["La", "2d", "1/3", "2/3", 0.2386], ["Ni", "2d", "1/3", "2/3", 0.9542], ["Pd", "2d", "1/3", "2/3", 0.5705], ["Ga", "1a", 0, 0, 0], ["Ga", "1b", 0, 0, 0.5]]}}, "notes_on_the_results": {"notes": ["The formation energy is relative to double hcp La, ferromagnetic fcc Ni, fcc Pd (ferromagnetic in r²SCAN, unlike the real metal; the moments lower that metal by about 10 meV per Pd atom) and α-Ga.", "No lower state came from starting with parallel or opposed spins."]}, "run_times": {"relaxation_and_ground_state": ["The learned potential PET-OMat, first guess at the structure, which DFT may not use (8 atoms): 9 s on 4 vCPUs (AMD EPYC).", "r²SCAN single point, 8 runs (8 atoms): from 10 s (243 k-points, light settings) to 43 s (243 k-points, spin-polarised, light settings) on 4 vCPUs (Intel Xeon), summing to 2.5 min.", "r²SCAN single point, 3 runs (16 atoms, 128 k-points, spin-polarised, light settings): 10 to 17 s each on 16 vCPUs (AMD EPYC), summing to 43 s.", "r²SCAN relaxation (8 atoms, 243 k-points, 6 steps): 27 s on 4 vCPUs (Intel Xeon).", "r²SCAN single point with band energies (8 atoms, 324 k-points, bands at 191 k-points): 8 s on 16 vCPUs (AMD EPYC).", "Together these used 26 vCPU-minutes."]}}